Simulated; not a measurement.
{"formula": "NaCaB5O6(OH)6·5H2O", "space_group": "P-1", "property": "relaxed structure and ground state", "method": {"name": "LDA", "program": "dft", "in_general": "The crystal is relaxed with density functional theory in a plane-wave PAW code, using LDA, the local density approximation, with spin. DFT starts from a learned potential's guess (PET-MAD or PET-OMat) where that lies near the starting structure, and from the starting structure too where the guess goes far. A few collinear magnetic orders are tried wherever a moment survives, and the relaxation keeps the starting symmetry unless such an order lowers it. All this is at 0 K, for perfectly ordered crystals, without zero-point energy, spin–orbit coupling, a Hubbard U or long-range dispersion forces.", "caveats": ["Its PAW files were made for PBE, and in tests two programs' LDA formation energies typically differed by 0.01 eV per atom, and by 0.02 in oxides."]}, "structure": {"cell": {"a": 6.413, "b": 8.44, "c": 12.402, "alpha": 105.04, "beta": 90.77, "gamma": 107.71}, "sites": [["Na", "2i", 0.2494, 0.4706, -0.0003], ["Ca", "2i", 0.294, 0.1443, 0.5261], ["H", "2i", 0.0238, 0.7784, 0.5605], ["H", "2i", 0.1046, 0.5967, 0.8444], ["H", "2i", 0.0581, 0.0819, 0.7074], ["H", "2i", 0.0959, 0.0874, 0.9197], ["H", "2i", 0.1264, 0.147, 0.0943], ["H", "2i", 0.1173, 0.4176, 0.3342], ["H", "2i", 0.1151, 0.8277, 0.8267], ["H", "2i", 0.1593, 0.4337, 0.6315], ["H", "2i", 0.3016, 0.0749, 0.7309], ["H", "2i", 0.3511, 0.1886, 0.9743], ["H", "2i", 0.3009, 0.5848, 0.5134], ["H", "2i", 0.3268, 0.7952, 0.0948], ["H", "2i", 0.334, 0.7922, 0.96], ["H", "2i", 0.4186, 0.5376, 0.6504], ["H", "2i", 0.381, 0.3504, 0.7984], ["H", "2i", 0.492, 0.4463, 0.1837], ["B", "2i", 0.1041, 0.6399, 0.2251], ["B", "2i", 0.2261, 0.7607, 0.4321], ["B", "2i", 0.2017, 0.1901, 0.2723], ["B", "2i", 0.3334, 0.9446, 0.2979], ["B", "2i", 0.4268, 0.8221, 0.7734], ["O", "2i", 0.0048, 0.4925, 0.8659], ["O", "2i", 0.0571, 0.115, 0.1644], ["O", "2i", 0.0756, 0.8367, 0.4993], ["O", "2i", 0.0944, 0.6183, 0.3311], ["O", "2i", 0.1246, 0.311, 0.3515], ["O", "2i", 0.1894, 0.182, 0.9841], ["O", "2i", 0.2168, 0.792, 0.2057], ["O", "2i", 0.1984, 0.0568, 0.3264], ["O", "2i", 0.2188, 0.1519, 0.7137], ["O", "2i", 0.2441, 0.7654, 0.8257], ["O", "2i", 0.3012, 0.4446, 0.5964], ["O", "2i", 0.3561, 0.6968, 0.4943], ["O", "2i", 0.3836, 0.8957, 0.3951], ["O", "2i", 0.4035, 0.7704, 0.0244], ["O", "2i", 0.4283, 0.2706, 0.2433], ["O", "2i", 0.4622, 0.9701, 0.7432], ["O", "2i", 0.4801, 0.4581, 0.8525]], "relaxed_in": "LDA", "starting_structure": "a measured one from the Crystallography Open Database", "before_relaxation": {"space_group": "P-1", "cell": {"a": 6.678, "b": 8.816, "c": 12.87, "alpha": 104.98, "beta": 90.36, "gamma": 109.05}, "sites": [["Na", "2i", 0.2438, 0.4774, 0.0015], ["Ca", "2i", 0.3042, 0.1422, 0.5256], ["H", "2i", 0.025, 0.807, 0.545], ["H", "2i", 0.078, 0.555, 0.842], ["H", "2i", 0.088, 0.092, 0.718], ["H", "2i", 0.113, 0.12, 0.931], ["H", "2i", 0.122, 0.134, 0.127], ["H", "2i", 0.128, 0.379, 0.331], ["H", "2i", 0.147, 0.811, 0.813], ["H", "2i", 0.229, 0.439, 0.627], ["H", "2i", 0.285, 0.086, 0.73], ["H", "2i", 0.294, 0.192, 0.973], ["H", "2i", 0.302, 0.603, 0.478], ["H", "2i", 0.336, 0.798, 0.078], ["H", "2i", 0.338, 0.809, 0.979], ["H", "2i", 0.418, 0.513, 0.634], ["H", "2i", 0.421, 0.392, 0.816], ["H", "2i", 0.487, 0.445, 0.165], ["B", "2i", 0.1005, 0.6536, 0.23], ["B", "2i", 0.2166, 0.7656, 0.4263], ["B", "2i", 0.2179, 0.1891, 0.276], ["B", "2i", 0.3315, 0.9494, 0.2998], ["B", "2i", 0.4276, 0.8263, 0.7697], ["O", "2i", 0.0025, 0.4776, 0.8597], ["O", "2i", 0.0631, 0.1132, 0.1772], ["O", "2i", 0.0735, 0.842, 0.4932], ["O", "2i", 0.0888, 0.6299, 0.3308], ["O", "2i", 0.1639, 0.3183, 0.3531], ["O", "2i", 0.185, 0.1925, 0.9794], ["O", "2i", 0.2071, 0.8015, 0.211], ["O", "2i", 0.216, 0.065, 0.3323], ["O", "2i", 0.224, 0.1462, 0.7106], ["O", "2i", 0.2405, 0.7617, 0.813], ["O", "2i", 0.3302, 0.4293, 0.6021], ["O", "2i", 0.3317, 0.7008, 0.4915], ["O", "2i", 0.3792, 0.8976, 0.3934], ["O", "2i", 0.3893, 0.7748, 0.0235], ["O", "2i", 0.4333, 0.2591, 0.2398], ["O", "2i", 0.4664, 0.9711, 0.7424], ["O", "2i", 0.487, 0.4707, 0.8586]]}}, "values": {"volume_Å3_per_atom": 7.68, "density_g_per_cm3": 2.19, "formation_energy_eV_per_atom": -1.931, "band_gap_eV": 5.38, "least_direct_gap_eV": 5.48, "magnetic_order": "none"}, "measured": ["The calculation began from the structure of COD 9000600 (Ghose et al., American Mineralogist 63, 160, 1978)."], "notes_on_the_results": {"notes": ["Relaxed NaCaB₅O₆(OH)₆·5H₂O: space group P-1, 80 atoms in the primitive cell, 7.68 Å³ per atom, 2.19 g/cm³", "Neighbours: Na has 6 O at 2.30 to 2.38 Å [NaO₆ octahedron, angles 80 to 109°]. Ca has 8 O at 2.29 to 2.52 Å [1 more O at 3.21 Å]. H1, H2, H3, H4, H5, H8, H9, H10, H12, H13 and H15 have 1 O at 0.99 to 1.04 Å, and face 1 O at 1.50 to 1.73 Å (O–H···O 159 to 174°). H6, H11, H14 and H16 have 1 O at 0.99 Å, and face 1 O at 1.75 to 1.79 Å (O–H···O 153 to 177°). H7 has 2 O at 1.11 and 1.33 Å (171° apart). B1 and B5 have 3 O at 1.35 to 1.37 Å. B2, B3 and B4 have 4 O at 1.43 to 1.52 Å. O1 has 1 H at 1.02 Å, 1 B at 1.36 Å and 2 Na at 2.35 and 2.38 Å. O2 has 2 H at 1.04 and 1.33 Å (104° apart) and 1 B at 1.49 Å. O3 has 1 H at 1.01 Å, 1 B at 1.47 Å and 2 Ca at 2.45 and 2.48 Å. O4, O7, O15 and O16 have 2 B at 1.35 to 1.52 Å (120 to 123° apart). O5 and O10 have 1 H at 0.99 to 1.11 Å and 1 B at 1.36 to 1.43 Å. O6 and O14 have 2 H at 0.99 to 1.03 Å (108 to 112° apart) and 1 Na at 2.30 to 2.35 Å. O8 has 2 B at 1.45 Å (123° apart) and 1 Ca at 2.41 Å. O9 and O11 have 2 H at 0.99 to 1.01 Å (105 to 107° apart) and 1 Ca at 2.37 to 2.44 Å. O12 has 1 H at 0.99 Å, 1 B at 1.43 Å and 1 Ca at 2.29 Å. O13 has 2 B at 1.43 and 1.45 Å (122° apart) and 2 Ca at 2.43 and 2.52 Å. O17 has 2 H at 0.99 and 1.00 Å (108° apart) and 2 Na at 2.33 and 2.37 Å (Na–O–Na 83°). The shortest Na–Na distance is 3.10 Å and Ca–Ca 3.75 Å.", "The strongest bonds, judged by their lengths, form layers, and the shortest contact between those is H–O at 1.51 Å. Between atoms other than H it is O–O at 2.53 Å.", "DFT ends in this structure both from the starting structure and from a learned potential's guess.", "Formation energy: −1.931 eV per atom, from bcc Na (space group Im-3m), fcc Ca (space group Fm-3m), H₂ molecules, α-rhombohedral B (space group R-3m) and O₂ molecules.", "Magnetism: no moments survive from a start with parallel spins.", "Band gap (LDA): 5.38 eV, indirect, from the zone-boundary point k = (0.5, −0.5, 0) to Γ. The least direct gap is 5.48 eV, at Γ. Here k is in the reciprocal axes of the conventional cell."]}, "run_times": {"this_calculation": ["The learned potential PET-MAD, first guess at the structure, which DFT may not use (80 atoms): 41 s on 4 vCPUs (AMD EPYC).", "LDA single point, 2 runs (80 atoms, 18 k-points, spin-polarised): 22 to 28 s each on 16 vCPUs.", "LDA relaxation, 3 runs (80 atoms): from 19 s (12 k-points, 11 steps) to 41 s (80 k-points, 2 steps) on 16 vCPUs, summing to 87 s.", "LDA single point with band energies, 2 runs (80 atoms, 18 k-points): 19 s (bands at 29 k-points) and 51 s (bands at 94 k-points) on 16 vCPUs.", "Together these used 58 vCPU-minutes."]}}